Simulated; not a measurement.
{"formula": "SrCd2", "space_group": "Imma", "property": "Bader charges", "method": {"name": "r²SCAN, with Bader's analysis of the density", "program": "our DFT code", "known_error": "In our tests on over 100 crystals, our DFT code's and VASP's mean charges of an element differed by 0.01 e in the median, and by about 0.3 e at most, in perchlorates, where our DFT code's match a calculation with all the electrons."}, "notes": ["A Bader charge is not an oxidation state: in a salt it's usually smaller, and in an alloy it also counts how the atoms share the space.", "Our own script averages the atoms' charges, and gives any maximum of the density on a bond between two like atoms of a non-metal or metalloid to those atoms.", "Electrons between the atoms, as in an electride, count as an atom's unless the density has a maximum there."], "values": {"mean_charges_e": {"Sr": 1.34, "Cd": -0.67}, "mean_basin_volumes_Å3": {"Sr": 22.0, "Cd": 32.5}}, "structure": {"cell": {"a": 5.084, "b": 8.113, "c": 8.447}, "sites": [["Sr", "4e", 0, 0.25, 0.0482], ["Cd", "8h", 0, 0.0585, 0.6643]], "relaxed_in": "r²SCAN", "starting_structure": "a measured one from the Crystallography Open Database"}, "ground_state": {"method": "r²SCAN", "program": "our DFT code", "energy_above_hull_meV_per_atom": 0, "magnetic_order": "none"}, "run_times": {"this_property": ["Our DFT code, r²SCAN single point with Bader charges (6 atoms, 540 k-points): 21 s on 4 vCPUs (AMD EPYC)."]}}